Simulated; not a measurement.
{"formula": "Li2SO4", "space_group": "P2_1/c", "property": "refractive index and optical absorption", "method": {"name": "r²SCAN by independent particles, moved to HSE06's gap, without excitons, local fields, phonons or spin–orbit coupling", "program": "dft", "known_error": "In our tests on 54 crystals with direct gaps over 1.2 eV, it missed the refractive index measured below the gap by 3% on average, while Abbe numbers were about a quarter too high, and absorption near the edge was often only half the measured."}, "notes": ["The onsets share the error of HSE06's gap. In our tests on 19 crystals other than halides to which it gave over 6 eV, HSE06 missed the measured gap, mostly an edge of absorption, by 0.65 eV on average, and was usually too narrow.", "The remaining notes are on the crystal's structure and ground state.", "The gap in r²SCAN is typically 20 to 30% too narrow, by our tests."], "caution": "The crystal's structure or ground state is in some doubt; see the notes after the results.", "structure": {"cell": {"a": 8.441, "b": 4.949, "c": 8.208, "beta": 107.82}, "sites": [["Li", "4e", 0.1199, 0.0708, 0.2998], ["Li", "4e", 0.3713, 0.0762, 0.0621], ["S", "4e", 0.248, 0.5649, 0.1866], ["O", "4e", 0.1003, 0.0521, 0.7224], ["O", "4e", 0.2247, 0.6409, 0.6577], ["O", "4e", 0.2718, 0.0646, 0.5335], ["O", "4e", 0.3948, 0.5089, 0.3361]], "relaxed_in": "r²SCAN", "starting_structure": "a measured one from the Crystallography Open Database"}, "values": {"refractive_index_at_long_wavelengths": 1.51, "electronic_permittivity": 2.28, "refractive_index_at_589_nm": 1.52, "birefringence_at_long_wavelengths": 0.007, "birefringence_at_589_nm": 0.007, "abbe_number": 89, "onset_of_direct_absorption_at_1_per_μm_eV": 9.15, "onset_above_band_gap_eV": 1.0, "onset_of_direct_absorption_at_10_per_μm_eV": 9.96, "direct_absorption_at_589_nm_per_μm": 0, "efficiency_of_an_ideal_solar_cell_0.5_μm_thick_by_direct_absorption_percent": 0.0}, "measured": ["Measured: refractive index 1.465 (at 589 nm, sodium D line).", "Measured: refractive index 1.465 (monoclinic, at 589 nm, 298 K).", "Measured: size of the birefringence 0.01 (at 589 nm)."], "ground_state": {"method": "r²SCAN", "program": "dft", "energy_above_hull_meV_per_atom": 0, "magnetic_order": "none"}, "notes_on_the_results": {"notes": ["Every transition is moved up by 1.21 eV, which makes the least direct gap 8.17 eV, as in HSE06. The band gap in HSE06 is 8.14 eV, and without phonons nothing is absorbed between the two.", "The transition across r²SCAN's least direct gap, at Γ, is forbidden or nearly so: its Kane energy 2|p|²/m is under 0.01 eV. The first transition at that point whose mean Kane energy is 1 eV or more lies 1.65 eV higher.", "Direct absorption that is under 1 per μm, but can still matter in a thick piece, begins at the least direct gap of 8.17 eV.", "Some polarisation reaches 1 per μm at 9.04 eV, and at 9.25 eV all of them do, a spread of 0.21 eV. The first polarisation lies nearly perpendicular to the ab plane and the last along a, 87° apart.", "Up to 15 eV, the mean ε₂, smoothed, has peaks of 3.8 at 12.0 eV and 2.9 at 14.0 eV.", "The remaining notes are on the crystal's structure and ground state.", "Only estimates put some other structures of this formula higher, so one may still be lower. They rest partly on a stored DFT result in the DFT code's r²SCAN+rVV10, shifted by a fit to the scale of the DFT code's r²SCAN, and partly on a structure that a learned potential relaxed, and DFT didn't."]}, "run_times": {"this_property": ["HSE06 single point with band energies (28 atoms, 16 k-points, bands at 1 k-point): 23 s on 16 vCPUs (AMD EPYC).", "r²SCAN single point with independent-particle optics, 2 runs (28 atoms, 54 k-points): 50 s (1 k-point for the optics, 57 empty bands) and 21 min (85 empty bands) on 4 vCPUs (Intel Xeon).", "Together these used 93 vCPU-minutes."]}}